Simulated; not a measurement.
{"property": "XPS core-level shifts at a defect", "host": "wurtzite GaN", "formula": "GaN", "space_group": "P6_3mc", "defect": "Al on a site of Ga next to an interstitial N", "symbol": "Al_Ga–N_i(-1)", "charge": -1, "series": ["Core-level shifts of Al in wurtzite GaN", "Core-level shifts of the host's atoms around a guest on a site of Ga next to an interstitial N in wurtzite GaN"], "method": "Every value is calculated by DFT, and not measured, in the plane-wave PAW program VASP 6.6.1. The cell has 156 sites, on a lattice from r²SCAN in our DFT code, with one mean-value k-point, a cutoff of 410 eV, a finer grid for the density than usual and the PAW files Al_GW, Ga_d_GW and N. The start is the lowest state of this charge in an earlier search of many sites, shapes and spins, in r²SCAN and HSE06. Its relaxation is in the meta-GGA r²SCAN, as a closed shell. That state's bonds, charges and core levels are used to choose at most three atoms, within 5.5 Å of the defect. On that structure, r²SCAN, the screened hybrid HSE06 and the GGA PBEsol give each one's binding energy as the difference of two total energies (ΔSCF), without and with a whole core hole. Its electron leaves the cell, the valence electrons relax, and the atoms and the other core electrons are held. The hole has no spin, and there is no spin–orbit coupling. Such an energy holds a constant of the PAW file, so only its shift is given, from a reference in the same supercell. Our own code aligns each cell with the perfect one by its far atoms' core levels, and takes out the potential of a charged defect's images, as Kumagai and Oba's point charges (Phys. Rev. B 89, 195205) in the crystal's calculated static permittivity. Bader charges are from critic2, with the smooth valence density summed in the whole density's basins, so they can differ from all-electron ones. The warm-ups start from neutral atoms' density, which in a charged cell draws a harmless warning from VASP's mixer (BRMIX).", "definitions": "A positive shift is to a higher binding energy. It's that between two peaks of one sample, with one Fermi level, in the limit of few defects. A defect that moves the Fermi level also moves all the peaks together, which isn't counted. A charged defect's own potential is counted, with no screening by free carriers or by a nearby defect of the other sign. The initial-state part is from the Kohn–Sham core level in the ground state, and the screening part is the rest, which is negative where the electrons screen the hole better than at the reference. The final state is the one that an SCF with a closed shell reached, and there are no satellites, widths or intensities. Few atoms lie beside a dilute defect, so a shift doesn't show that its peak could be seen. A small v is a vacancy.", "lab_check": "This method missed its lab check, whose mark was a mean miss of 25%. On 36 shifts of a host's atom with one or two known bonds changed, r²SCAN's mean miss was 0.63 eV, or 56% of the measured shifts' mean size (59% in HSE06 and 52% in PBEsol). Of the 34 that were measured at 0.3 eV or more, it gave 33 the right sign and 1 almost no shift, but it gave the smaller shift of Si–H in silicon the wrong sign. All are lines of O, C, Si, Ge or As, so no metal's line was checked, and none was measured at a lone defect in a bulk crystal. They are of the same bond at a surface, at an interface or in a film, where its strain, screening and charge differ. Our shift was too large in 13 of the 14 where our defect was charged (mostly O–H), and too small in 15 of the 22 where it was neutral. On 6 shifts between two forms of a guest, mostly in heavily doped or implanted samples, r²SCAN's mean miss was 2.55 eV (89%), with every sign right. Most of that miss is from two shifts in SiO₂ between forms of opposite charge, which it made about 2.5 times too large.", "known_error": "In our tests in r²SCAN, a cell about twice as large moved 35 shifts at 16 charged defects by a mean 0.02 eV (1.5% of their mean size) and at most 0.08, and 12 shifts at 6 neutral ones by a mean 0.04 eV (6%) and at most 0.15, at a deep defect in silicon. A cutoff of 600 eV with harder PAW files for the light elements moved 20 shifts by a mean 0.01 eV (0.7%). Like atoms' core levels in the perfect cells differ by up to 0.04 eV, and mostly by under 0.01, so a shift of under 0.1 eV means little. Searching 61 defects again, with three times the random moves, found a lower state at 7 of their 183 stable charges (4%).", "notes": ["In our tests on a few gas molecules, the frozen core of this PAW file for Al put two Al 2p shifts a mean 0.15 eV (12%) off all-electron ΔSCF's in PySCF."], "lines": [{"line": "Al 2p", "atom": "Al1", "which": "the defect's own Al", "neighbours_in_r²SCAN": "5 N at 1.85 to 1.96 Å", "Bader_charge_in_r²SCAN_e": 2.44, "against": "the line of Al_Ga(0) in the same crystal", "shift_eV": {"r²SCAN": -0.71, "HSE06": -0.73, "PBEsol": -0.71}, "agreement_between_methods": "The three methods agree on the sign. They span 0.02 eV, or 3% of their mean size.", "parts_in_r²SCAN_eV": {"initial_state": -0.69, "screening": -0.02}, "alignment_and_images_included_in_r²SCAN_eV": -0.29, "reference_sites_in_r²SCAN": [{"neighbours": "4 N at 1.89 to 1.90 Å", "Bader_charge_e": 2.41}]}, {"line": "N 1s", "atom": "N2", "which": "part of the defect itself, on no site of N's own or sharing one", "neighbours_in_r²SCAN": "1 N at 1.49 Å, 2 Ga at 1.80 to 2.12 Å and 1 Al at 1.85 Å", "Bader_charge_in_r²SCAN_e": -1.28, "against": "the line of N in the perfect crystal", "shift_eV": {"r²SCAN": -1.09, "HSE06": -1.15, "PBEsol": -1.04}, "agreement_between_methods": "The three methods agree on the sign. They span 0.11 eV, or 10% of their mean size.", "parts_in_r²SCAN_eV": {"initial_state": -1.51, "screening": 0.42}, "alignment_and_images_included_in_r²SCAN_eV": -0.3, "reference_sites_in_r²SCAN": [{"neighbours": "4 Ga at 1.95 Å", "Bader_charge_e": -1.61}]}, {"line": "Ga 2p", "atom": "Ga4", "which": "of the Ga at and around the defect, the one with the largest initial-state shift, which is on or near a site of its own, 1.8 Å from the nearest part of the defect", "neighbours_in_r²SCAN": "4 N at 1.80 to 1.96 Å", "Bader_charge_in_r²SCAN_e": 1.59, "against": "the line of Ga in the perfect crystal", "shift_eV": {"r²SCAN": -0.86, "HSE06": -0.88, "PBEsol": -0.82}, "agreement_between_methods": "The three methods agree on the sign. They span 0.06 eV, or 7% of their mean size.", "parts_in_r²SCAN_eV": {"initial_state": -0.76, "screening": -0.1}, "alignment_and_images_included_in_r²SCAN_eV": -0.29, "reference_sites_in_r²SCAN": [{"neighbours": "4 N at 1.95 Å", "Bader_charge_e": 1.61}]}], "structure_in_r²SCAN": {"shape": "One Al lies on a 4-fold site of Ga, with 5 N at 1.85 to 1.96 Å. One N lies 0.99 Å from a 4-fold site of N, with 1 N at 1.49 Å, 2 Ga at 1.80 to 2.12 Å and 1 Al at 1.85 Å. Those two atoms are 1.85 Å apart. Of the host's other atoms, these have drawn apart: N–Ga from 1.95 to 2.91 Å.", "largest_force_eV_per_Å": 0.03, "triplet_above_the_closed_shell_at_this_structure_and_k_point_eV": 2.29, "nearest_and_most_shifted_atoms": {"columns": "atom, x, y and z (Å from the defect's middle), Bader charge (e), and initial-state shift (eV; Al 2p, Ga 2p and N 1s) from its own site in the perfect crystal, or for one of the defect's own atoms from its reference", "rows": ["Al1 0.899 0.212 -0.079 +2.44 -0.69", "N2 -0.899 -0.212 0.079 -1.28 -1.51", "N3 -0.293 -1.070 -0.971 -1.24 -0.69", "Ga4 -2.595 0.402 0.022 +1.59 -0.76", "N5 0.895 2.000 -0.757 -1.79 -0.63", "N6 1.003 0.240 1.843 -1.78 -1.11", "N7 2.493 -0.671 -0.714 -1.77 -0.74", "Ga8 -0.754 -0.646 2.146 +1.66 -0.74", "Ga9 -0.655 -2.724 -0.153 +1.63 -0.60", "N10 -2.494 0.323 1.981 -1.61 -0.92", "Ga11 -0.681 -0.754 -2.788 +1.61 -0.50", "N12 -2.398 2.161 -0.763 -1.61 -0.50", "N13 -0.712 -2.597 1.791 -1.61 -0.48", "Ga14 -0.719 2.900 -0.110 +1.62 -0.33", "Ga15 0.884 2.039 2.481 +1.61 -0.43", "Ga16 2.452 -0.697 -2.667 +1.61 -0.31"]}, "references": {"Al_Ga(0)": "One Al lies on a 4-fold site of Ga, with 4 N at 1.89 to 1.90 Å."}, "primitive_cell_Å": ["3.1839 0.0000 0.0000", "-1.5920 2.7574 0.0000", "0.0000 0.0000 5.1846"], "supercell_matrix": [[3, -1, 1], [-2, -3, 2], [1, -2, -2]], "nearest_image_Å": 12.6}, "run_times": ["r²SCAN relaxation in VASP, with core levels and a triplet's single point, 2 runs (156 to 157 atoms): 1,264 to 1,370 s each on 16 vCPUs (AMD EPYC).", "r²SCAN relaxation of the perfect cell in VASP, with core levels (156 atoms): 701 s on 16 vCPUs (AMD EPYC).", "r²SCAN single point in VASP, and its Bader charges in critic2, 3 runs (156 to 157 atoms): 605 to 752 s each on 16 vCPUs (AMD EPYC).", "r²SCAN single points without a core hole and with each, in VASP, from a semilocal warm-up, 4 runs (156 to 157 atoms): 733 to 1,868 s each on 16 vCPUs (AMD EPYC).", "HSE06 single point without a core hole, in VASP, from a semilocal warm-up, 3 runs (156 to 157 atoms): 2,402 to 3,015 s each on 16 vCPUs (AMD EPYC).", "HSE06 single point with a core hole, in VASP, from a semilocal warm-up, 6 runs (156 to 157 atoms): 1,786 to 3,360 s each on 16 vCPUs (AMD EPYC, Intel Xeon).", "PBEsol single points without a core hole and with each, in VASP, from a semilocal warm-up, 4 runs (156 to 157 atoms): 486 to 920 s each on 16 vCPUs (AMD EPYC, Intel Xeon).", "PBEsol single point without a core hole, in VASP, from a semilocal warm-up (156 atoms): 181 s on 16 vCPUs (Intel Xeon)."]}